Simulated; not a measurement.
{"series": "Guests in place of Si at the coincidence interface of tetragonal MoSi2(110) with TiN(001)", "what_changes": "the guest", "about": "These values are gathered from the members' own records, and the series may have further members that aren't given here. A pair of members is compared in the methods that have both. The methods disagree on it if two put it in opposite orders, each by more than any stated margin, and it's otherwise too close to tell if one is within that margin. Signs are counted likewise. A percentage is null where the mean size is within the margin. Agreement between methods doesn't show that they're right.", "quantities": [{"quantity": "segregation energy, in eV: the guest's lowest form at the interface less its lowest in the bulk, so negative where it's bound", "methods_and_checks": ["r²SCAN relaxations, from a learned potential's search, with the other methods as single points on those structures, scaled to their own lattices. They're at 0 K, with one guest in a small periodic cell. A guest is kept to its named sort of site, in the bulk too, though it may prefer another. In our tests on 6 cases at interfaces, twice the area moved the lowest segregation energy by 0.04 eV on average (8% of the mean size, and at most 0.11 eV), and the change in the work of separation by 0.07 eV on average (8% of the mean size, and at most 0.18 eV). Harder searches on other potentials found a form over 0.05 eV lower, in the bulk or at the interface, in none of 20 random cases, and on the faces in 4 of 20. None of those tests had a compound wire or SiO2. The perfect crystal's energy, from which a segregation energy counts, is corrected to a cell of 432 sites, by a method's own change there, or else by that of r²SCAN (or RPBE, for RPBE+D4). In MoSi2 and WSi2 a defect's energy can converge slowly with the cell's size. So a weak binding's sign may differ at a lower coverage. Too few measurements could be compared to pass or fail our segregation energies at interfaces. Against the only one, a loosely measured enthalpy at Al's interface with Al₂O₃, r²SCAN bound the guest too weakly, by 57% of the measured size."], "members": [{"member": "B in place of Si", "r²SCAN": -0.91, "PBEsol": -0.82, "RPBE": -0.83}, {"member": "C in place of Si", "r²SCAN": -2.22, "PBEsol": -1.98, "RPBE": -2.04}, {"member": "P in place of Si", "r²SCAN": -0.66, "PBEsol": -0.56, "RPBE": -0.61}, {"member": "S in place of Si", "r²SCAN": -1.58, "PBEsol": -1.38, "RPBE": -1.46}, {"member": "Cl in place of Si", "r²SCAN": -2.75, "PBEsol": -2.25, "RPBE": -2.34}, {"member": "As in place of Si", "r²SCAN": -0.69, "PBEsol": -0.64, "RPBE": -0.65}, {"member": "Mo in place of Si", "r²SCAN": -4.07, "PBEsol": -4.07, "RPBE": -3.87}, {"member": "Sb in place of Si", "r²SCAN": -1.06, "PBEsol": -1.04, "RPBE": -1.02}], "agreement": {"margin": 0.05, "all methods": {"on_each_member's_sign": {"agree": 8, "disagree": 0}, "on_each_pair's_order": {"agree": 27, "disagree": 0, "too_close_to_tell": 1}}, "PBEsol against r²SCAN": {"on_each_member's_sign": {"agree": 8, "disagree": 0}, "on_each_pair's_order": {"agree": 27, "disagree": 0, "too_close_to_tell": 1}, "mean_difference": 0.15, "mean_absolute_difference_as_percent_of_the_mean_size": 8.6, "mean_absolute_difference_in_changes_between_members_as_percent_of_their_mean_size": 13.1}, "RPBE against r²SCAN": {"on_each_member's_sign": {"agree": 8, "disagree": 0}, "on_each_pair's_order": {"agree": 27, "disagree": 0, "too_close_to_tell": 1}, "mean_difference": 0.14, "mean_absolute_difference_as_percent_of_the_mean_size": 8.0, "mean_absolute_difference_in_changes_between_members_as_percent_of_their_mean_size": 9.9}}}, {"quantity": "change in the ideal work of separation, in eV for each guest, when the interface is parted into two free faces, with the guest on the face of the wire", "methods_and_checks": ["r²SCAN relaxations, from a learned potential's search, with the other methods as single points on those structures, scaled to their own lattices. They're at 0 K, with one guest in a small periodic cell. A guest is kept to its named sort of site, in the bulk too, though it may prefer another. In our tests on 6 cases at interfaces, twice the area moved the lowest segregation energy by 0.04 eV on average (8% of the mean size, and at most 0.11 eV), and the change in the work of separation by 0.07 eV on average (8% of the mean size, and at most 0.18 eV). Harder searches on other potentials found a form over 0.05 eV lower, in the bulk or at the interface, in none of 20 random cases, and on the faces in 4 of 20. None of those tests had a compound wire or SiO2. This sort missed its lab check, of the sign of a guest's effect on adhesion. With the guest in the lowest form that counted on either face, r²SCAN (in some cases r²SCAN+rVV10) had the right sign in 12 of 13 cases where it lowers a measured adhesion, and in 6 of 11 where it raises one (3 of 11 before we found values on oxides' faces unsound, and stopped counting them). With the guest kept on the wire's face those were 9 of 13 and 9 of 11. Most of the measurements are loose, and a bare face can be far more reactive than a real one."], "members": [{"member": "B in place of Si", "r²SCAN": 0.53, "PBEsol": 0.75, "RPBE": 0.56}, {"member": "C in place of Si", "r²SCAN": 0.64, "PBEsol": 0.64, "RPBE": 0.49}, {"member": "P in place of Si", "r²SCAN": 0.27, "PBEsol": 0.2, "RPBE": 0.18}, {"member": "S in place of Si", "r²SCAN": -1.1, "PBEsol": -0.62, "RPBE": -1.12}, {"member": "Cl in place of Si", "r²SCAN": -2.33, "PBEsol": -1.97, "RPBE": -2.41}, {"member": "As in place of Si", "r²SCAN": -0.32, "PBEsol": -0.17, "RPBE": -0.37}, {"member": "Mo in place of Si", "r²SCAN": 1.15, "PBEsol": 1.18, "RPBE": 1.06}, {"member": "Sb in place of Si", "r²SCAN": -1.56, "PBEsol": -1.29, "RPBE": -1.51}], "agreement": {"margin": 0.05, "all methods": {"on_each_member's_sign": {"agree": 8, "disagree": 0}, "on_each_pair's_order": {"agree": 27, "disagree": 1}}, "PBEsol against r²SCAN": {"on_each_member's_sign": {"agree": 8, "disagree": 0}, "on_each_pair's_order": {"agree": 27, "disagree": 1}, "mean_difference": 0.18, "mean_absolute_difference_as_percent_of_the_mean_size": 20.0, "mean_absolute_difference_in_changes_between_members_as_percent_of_their_mean_size": 15.8}, "RPBE against r²SCAN": {"on_each_member's_sign": {"agree": 8, "disagree": 0}, "on_each_pair's_order": {"agree": 27, "disagree": 1}, "mean_difference": -0.05, "mean_absolute_difference_as_percent_of_the_mean_size": 7.1, "mean_absolute_difference_in_changes_between_members_as_percent_of_their_mean_size": 5.5}}}, {"quantity": "change in the ideal work of separation, in eV for each guest, when the interface is parted into two free faces, with the guest on the face of the other material", "methods_and_checks": ["r²SCAN relaxations, from a learned potential's search, with the other methods as single points on those structures, scaled to their own lattices. They're at 0 K, with one guest in a small periodic cell. A guest is kept to its named sort of site, in the bulk too, though it may prefer another. In our tests on 6 cases at interfaces, twice the area moved the lowest segregation energy by 0.04 eV on average (8% of the mean size, and at most 0.11 eV), and the change in the work of separation by 0.07 eV on average (8% of the mean size, and at most 0.18 eV). Harder searches on other potentials found a form over 0.05 eV lower, in the bulk or at the interface, in none of 20 random cases, and on the faces in 4 of 20. None of those tests had a compound wire or SiO2. This sort missed its lab check, of the sign of a guest's effect on adhesion. With the guest in the lowest form that counted on either face, r²SCAN (in some cases r²SCAN+rVV10) had the right sign in 12 of 13 cases where it lowers a measured adhesion, and in 6 of 11 where it raises one (3 of 11 before we found values on oxides' faces unsound, and stopped counting them). With the guest kept on the wire's face those were 9 of 13 and 9 of 11. Most of the measurements are loose, and a bare face can be far more reactive than a real one."], "members": [{"member": "B in place of Si", "r²SCAN": 2.1, "PBEsol": 2.59, "RPBE": 2.17}, {"member": "C in place of Si", "r²SCAN": 1.78, "PBEsol": 2.1, "RPBE": 1.77}, {"member": "P in place of Si", "r²SCAN": 1.51, "PBEsol": 2.04, "RPBE": 1.58}, {"member": "S in place of Si", "r²SCAN": -0.03, "PBEsol": 1.02, "RPBE": -0.03}, {"member": "Cl in place of Si", "r²SCAN": -2.6, "PBEsol": -1.89, "RPBE": -2.63}, {"member": "As in place of Si", "r²SCAN": 0.99, "PBEsol": 1.58, "RPBE": 1.09}, {"member": "Mo in place of Si", "r²SCAN": 5.74, "PBEsol": 6.38, "RPBE": 5.66}, {"member": "Sb in place of Si", "r²SCAN": 0.11, "PBEsol": 0.74, "RPBE": 0.26}], "agreement": {"margin": 0.05, "all methods": {"on_each_member's_sign": {"agree": 7, "disagree": 0, "too_close_to_tell": 1}, "on_each_pair's_order": {"agree": 27, "disagree": 1}}, "PBEsol against r²SCAN": {"on_each_member's_sign": {"agree": 7, "disagree": 0, "too_close_to_tell": 1}, "on_each_pair's_order": {"agree": 27, "disagree": 1}, "mean_difference": 0.62, "mean_absolute_difference_as_percent_of_the_mean_size": 33.4, "mean_absolute_difference_in_changes_between_members_as_percent_of_their_mean_size": 8.8}, "RPBE against r²SCAN": {"on_each_member's_sign": {"agree": 7, "disagree": 0, "too_close_to_tell": 1}, "on_each_pair's_order": {"agree": 28, "disagree": 0}, "mean_difference": 0.0338, "mean_absolute_difference_as_percent_of_the_mean_size": 3.4, "mean_absolute_difference_in_changes_between_members_as_percent_of_their_mean_size": 3.4}}}]}